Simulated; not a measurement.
{"guest": "H", "face": "TiN(100)", "about": "H on the face and between the atoms under it. That bears on whether it gathers at the face of a growing film of TiN, or is buried in it.", "coverage": "1 H atom in the cell, or 1.4 on each nm²", "method": "Plane-wave PAW DFT in VASP 6.6.1, with its usual datasets at 450 eV. rev-vdW-DF2 made the structures, from the proposals of the learned potential PET-MAD. RPBE, BEEF-vdW and r²SCAN+rVV10 are single points on those, with all lengths scaled to each one's own lattice. The face is an ideal one, in a small cell with no other defect, and energies are electronic unless they say otherwise. The slab is Ti48N48, 10.6 Å thick with its lowest 32 atoms held, in a cell of 0.72 nm² by 24.1 Å. Its k-mesh is 3×3 for structures and 4×4 shifted for energies, which are extrapolated from a Gaussian smearing of 0.2 eV, and have a dipole correction. The slab's runs have no spin, and each state was tested for a magnet from one start in rev-vdW-DF2. Against rev-vdW-DF2's, lengths are +1.1% in RPBE, +0.6% in BEEF-vdW, +0.0% in r²SCAN+rVV10. A depth is measured from the surface that a ball of radius 4 Å traces as it rolls over the film's nuclei. An atom is on the face where that is negative, shallow down to 2.15 Å, and deep from there to 4.3 Å.", "search": "PET-MAD relaxed 85 starts of the atom, on the face and under it, and found 10 minima that leave the other atoms on their sites. DFT relaxed the lowest few of each zone. A zone's state is the lowest that ended there. Any structure in which whole planes of the film had slid was set aside, even if lower, since these values are for the unfaulted film. PET-MAD then tried 17 bands between near minima, and 48 pushes of the atom. A top is the highest saddle that DFT converged on the lowest route that was found between two states, and was followed down on both sides. A route may begin at any site on the face whose depth is less than −0.8 Å, since moves along the face are taken to be easier. A lower state or route may exist, and a hop this near the face needn't have the bulk's barrier.", "known_errors": ["Our check against measurements, mostly quoted ones, had only lone atoms in pure metals, with no halogen and only two on a lattice site. It added the interstitials' zero-point energies. For the deepest H's energy against the enthalpy of solution in the bulk, in 14 cases (H), rev-vdW-DF2 was off by a mean 0.11 eV (24% of their mean size), and by 21% in the changes between them, which met our mark. The first figure is 42% in RPBE, 52% in BEEF-vdW and 23% in r²SCAN+rVV10. For the face's state against the deepest, beside the enthalpy of segregation, in 15 cases (C, S, Si and H), rev-vdW-DF2 was off by a mean 0.29 eV (23% of their mean size), and by 56% in the changes between them, which missed our mark. The first figure is 25% in RPBE, 25% in BEEF-vdW and 30% in r²SCAN+rVV10. Those on a lattice site were off by 0.70 eV (50%) and 0.75 eV (79%), against measurements that we had marked beforehand as weak.", "For the barriers against measured ones, most of which are of diffusion in the bulk and were set beside the inner hop's, in 15 cases (C, H, N and O), rev-vdW-DF2 was off by a mean 0.24 eV (18% of their mean size), and by 34% in the changes between them, which missed our mark. The first figure is 17% in RPBE, 19% in BEEF-vdW and 19% in r²SCAN+rVV10.", "In random samples, the differences between a case's states and tops moved by a mean 0.01 eV (1% of their mean size) and at most 0.10 eV, in 174 cases, with two more k-points each way in rev-vdW-DF2. Lone atoms' formation energies then moved by a mean 0.01 eV (1% of their mean size) and at most 0.14 eV, in 171 cases. The Bader charges' grid wasn't tested.", "Our DFT code, a second code with its own datasets, differed on the energies between states and tops by a mean 0.02 eV (1% of their mean size) and at most 0.14 eV, in 122 cases, and in r²SCAN+rVV10 by a mean 0.02 eV (1% of their mean size) and at most 0.15 eV, in 122 cases. It didn't repeat the formation energies.", "On lattice sites, a larger slab moved those differences in rev-vdW-DF2 by a mean 0.11 eV (13% of their mean size) and at most 0.53 eV, in 18 cases, and the formation energies by a mean 0.09 eV (5% of their mean size) and at most 0.59 eV, in 20 cases.", "Between the atoms, a larger slab moved those differences in rev-vdW-DF2 by a mean 0.08 eV (4% of their mean size) and at most 0.37 eV, in 9 cases, and the formation energies by a mean 0.05 eV (4% of their mean size) and at most 0.20 eV, in 9 cases.", "With three times the starts, on the same potential, 1 of 119 states and 1 of 15 tops were new or over 0.05 eV lower."], "states": {"on the face": {"formation_energy_eV": {"from": "½ H2, in the gas", "rev-vdW-DF2": 0.32, "RPBE": 0.42, "BEEF-vdW": 0.38, "r²SCAN+rVV10": 0.14, "range": "0.28 eV, 89% of their mean size", "signs": "agree"}, "in_rev-vdW-DF2": {"depth_Å": -1.77, "height_over_the_clean_face's_outermost_atoms_Å": 1.82, "nearest_neighbours_Å": {"Ti": [1.77]}, "bader_charge_e": -0.48, "largest_move_of_a_film_atom_Å": 0.22, "strain_energy_of_the_film_without_its_guests_on_the_structures_mesh_eV": 0.4, "wavenumbers_cm-1": "460 470 1469", "it_and_its_neighbours_Å": "H 0.00 0.00 1.82; Ti 0.00 0.00 0.05"}}, "shallow": {"formation_energy_eV": {"from": "½ H2, in the gas", "rev-vdW-DF2": 2.06, "RPBE": 2.03, "BEEF-vdW": 2.08, "r²SCAN+rVV10": 2.14, "range": "0.11 eV, 5% of their mean size", "signs": "agree"}, "energy_over_that_on_the_face_eV": {"rev-vdW-DF2": 1.74, "RPBE": 1.61, "BEEF-vdW": 1.7, "r²SCAN+rVV10": 2.0, "range": "0.39 eV, 22% of their mean size", "signs": "agree"}, "in_rev-vdW-DF2": {"depth_Å": 0.35, "height_over_the_clean_face's_outermost_atoms_Å": -0.43, "nearest_neighbours_Å": {"N": [1.06], "Ti": [1.91, 1.91]}, "bader_charge_e": 0.11, "largest_move_of_a_film_atom_Å": 0.26, "strain_energy_of_the_film_without_its_guests_on_the_structures_mesh_eV": 0.79, "wavenumbers_cm-1": "866 1255 2681", "it_and_its_neighbours_Å": "H 0.00 0.00 -0.43; N -0.58 0.58 0.24; Ti 1.80 0.55 -0.12; Ti -0.55 -1.80 -0.12"}}, "deep": {"formation_energy_eV": {"from": "½ H2, in the gas", "rev-vdW-DF2": 2.36, "RPBE": 2.45, "BEEF-vdW": 2.48, "r²SCAN+rVV10": 2.39, "range": "0.12 eV, 5% of their mean size", "signs": "agree"}, "energy_over_that_on_the_face_eV": {"rev-vdW-DF2": 2.03, "RPBE": 2.03, "BEEF-vdW": 2.1, "r²SCAN+rVV10": 2.25, "range": "0.22 eV, 10% of their mean size", "signs": "agree"}, "in_rev-vdW-DF2": {"depth_Å": 2.91, "height_over_the_clean_face's_outermost_atoms_Å": -3.19, "nearest_neighbours_Å": {"Ti": [1.78, 1.78, 1.83, 1.83], "N": [1.95, 1.95, 1.95, 1.95]}, "bader_charge_e": -0.32, "largest_move_of_a_film_atom_Å": 0.13, "strain_energy_of_the_film_without_its_guests_on_the_structures_mesh_eV": 0.34, "wavenumbers_cm-1": "1227 1341 1365", "it_and_its_neighbours_Å": "H 0.00 0.00 -3.19; Ti -1.04 -1.04 -2.20; Ti 1.04 1.04 -2.20; Ti 1.06 -1.06 -4.24; Ti -1.06 1.06 -4.24; N 1.11 1.11 -4.35; N 1.12 -1.12 -2.05; N -1.11 -1.11 -4.35; N -1.12 1.12 -2.05"}}}, "barriers": {"rates": "By transition-state theory for one atom, at kT/h over the highest in free energy of the top and the two states, with no tunnelling or count of equivalent paths. Only that atom vibrates, harmonically and as in rev-vdW-DF2, with modes under 50 cm⁻¹ raised to that. At a top it has the two modes across its own motion.", "°C": [200, 300, 400], "from the face to the shallow state": "rev-vdW-DF2's band along the straight way found no saddle, so any is too slight for it to resolve. The barrier is then about the rise from the lower state to the higher, and the way back is nearly free.", "from the shallow state to the deep state": {"route": "PET-MAD's route has 2 saddles, of which DFT tried the highest 2. DFT tried the tops of 2 routes.", "inward": {"barrier_eV": {"rev-vdW-DF2": 1.01, "RPBE": 1.06, "BEEF-vdW": 1.04, "r²SCAN+rVV10": 1.04, "range": "0.05 eV, 5% of their mean size"}, "rev-vdW-DF2_zero_point_change_to_the_top_eV": -0.02, "rev-vdW-DF2_prefactor_at_300_°C_per_s": "1.0e+13", "log10_rate_constant_per_s": {"rev-vdW-DF2": [2.4, 4.3, 5.7], "RPBE": [1.9, 3.9, 5.3], "BEEF-vdW": [2.1, 4.1, 5.4], "r²SCAN+rVV10": [2.1, 4.0, 5.4], "range": [0.5, 0.4, 0.4]}}, "outward": {"barrier_eV": {"rev-vdW-DF2": 0.72, "RPBE": 0.63, "BEEF-vdW": 0.64, "r²SCAN+rVV10": 0.79, "range": "0.16 eV, 23% of their mean size"}, "rev-vdW-DF2_zero_point_change_to_the_top_eV": 0.03, "rev-vdW-DF2_prefactor_at_300_°C_per_s": "1.1e+13", "log10_rate_constant_per_s": {"rev-vdW-DF2": [5.0, 6.5, 7.5], "RPBE": [5.9, 7.2, 8.1], "BEEF-vdW": [5.9, 7.2, 8.1], "r²SCAN+rVV10": [4.3, 5.8, 7.0], "range": [1.6, 1.4, 1.1]}}, "top_in_rev-vdW-DF2": {"depth_Å": 1.78, "height_over_the_clean_face's_outermost_atoms_Å": -2.07, "nearest_neighbours_Å": {"N": [1.05], "Ti": [1.8, 1.8]}, "bader_charge_e": 0.22, "largest_move_of_a_film_atom_Å": 0.22, "strain_energy_of_the_film_without_its_guests_on_the_structures_mesh_eV": 0.75, "wavenumbers_cm-1": "1746 2696", "it_and_its_neighbours_Å": "H 0.00 0.00 -2.07; N -0.74 0.74 -2.12; Ti 1.60 0.80 -2.19; Ti -0.80 -1.60 -2.19"}, "minima_on_its_two_sides_in_rev-vdW-DF2": {"outer": {"is": "shallow", "depth_Å": 1.28, "eV_against_the_top_on_the_structures_mesh": -0.16}, "inner": {"is": "deep", "depth_Å": 2.5, "eV_against_the_top_on_the_structures_mesh": -0.3}}}}, "doubts": ["Some of these results are doubtful; see the notes after them."], "notes_on_the_results": {"doubts": ["The state on the face may be a magnet, as its test with spin gave no usable energy."]}, "run_times": ["rev-vdW-DF2 single points on a crystal at several volumes in VASP (2 atoms): 486 s on 16 vCPUs (AMD EPYC).", "RPBE single points on a crystal at several volumes in VASP (2 atoms): 38 s on 16 vCPUs (AMD EPYC).", "BEEF-vdW single points on a crystal at several volumes in VASP (2 atoms): 399 s on 16 vCPUs (AMD EPYC).", "r²SCAN+rVV10 single points on a crystal at several volumes in VASP (2 atoms): 128 s on 16 vCPUs (AMD EPYC).", "a search with the learned potential PET-MAD, 5 runs (96 to 97 atoms): 4 to 744 s each on 16 vCPUs (AMD EPYC, Intel Xeon).", "rev-vdW-DF2 relaxation of a slab in VASP, with the learned potential PET-MAD choosing the steps, 10 runs (96 to 97 atoms): 1,454 to 4,215 s each on 16 vCPUs (AMD EPYC).", "rev-vdW-DF2 single point on a slab in VASP, with Bader's charges by critic2, 5 runs (96 to 97 atoms): 1,241 to 1,981 s each on 16 vCPUs (AMD EPYC, Intel Xeon).", "RPBE, BEEF-vdW and r²SCAN+rVV10 single points on a slab in VASP, 5 runs (96 to 97 atoms): 4,755 to 6,830 s each on 16 vCPUs (AMD EPYC, Intel Xeon).", "rev-vdW-DF2 test for spin in VASP (96 atoms): 16,120 s on 16 vCPUs (AMD EPYC).", "rev-vdW-DF2 test for spin, force constants of a guest, and single point without it in VASP, 3 runs (97 atoms): 9,300 to 21,435 s each on 16 vCPUs (AMD EPYC, Intel Xeon).", "rev-vdW-DF2 test for spin, force constants of a guest, and single point without it in VASP (97 atoms): 4,327 s on 32 vCPUs (AMD EPYC).", "rev-vdW-DF2 band between two minima in VASP, with the learned potential PET-MAD choosing the steps, 2 runs (97 atoms): 14,812 to 29,696 s each on 32 vCPUs (AMD EPYC).", "rev-vdW-DF2 search for a saddle in VASP, with the learned potential PET-MAD choosing the steps, 3 runs (97 atoms): 2,652 to 3,912 s each on 16 vCPUs (AMD EPYC).", "rev-vdW-DF2 relaxations from a saddle's two sides in VASP, with the learned potential PET-MAD choosing the steps (97 atoms): 5,937 s on 16 vCPUs (AMD EPYC).", "rev-vdW-DF2 relaxation of a molecule, and its single points in four functionals, in VASP (2 atoms): 132 s on 16 vCPUs (AMD EPYC)."]}